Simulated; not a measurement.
{"formula": "RbMnHP3O10", "space_group": "C2/c", "property": "band gap", "method": {"name": "HSE06, without phonons or spin–orbit coupling", "program": "dft", "known_error": "In our tests on 44 magnetic insulators of 3d metals, HSE06 missed the measured gap, mostly an edge of absorption, by 0.7 eV on average, and was usually too wide."}, "notes": ["The least direct gap is taken within one spin.", "Excitations within a partly filled d shell can absorb light far below this gap.", "Coordinates of k are in the reciprocal axes of the conventional cell.", "The remaining notes are on the crystal's structure and ground state.", "r²SCAN+U can choose the wrong magnetic order, or give one to a crystal that really has none."], "caution": "The crystal's structure or ground state is in some doubt; see the notes after the results.", "values": {"band_gap_eV": 2.62, "gap_type": "indirect, but nearly direct", "valence_top_at": "Γ", "conduction_bottom_at": "zone-boundary point k = (1, 0, 0)", "least_direct_gap_eV": 2.63, "least_direct_gap_at": "Γ", "sizes_of_the_largest_moments_within_atomic_spheres_μB": {"Mn": 3.35}}, "structure": {"cell": {"a": 12.243, "b": 8.357, "c": 9.127, "beta": 109.05}, "sites": [["Rb", "4e", 0, 0.0572, 0.25], ["Mn", "4c", 0.25, 0.25, 0], ["H", "4d", 0.25, 0.25, 0.5], ["P", "4e", 0, 0.6292, 0.25], ["P", "8f", 0.2067, 0.4368, 0.2942], ["O", "8f", 0.066, 0.2801, 0.892], ["O", "8f", 0.0839, 0.488, 0.6984], ["O", "8f", 0.179, 0.2995, 0.3855], ["O", "8f", 0.2168, 0.0662, 0.1047], ["O", "8f", 0.2383, 0.1122, 0.8247]], "relaxed_in": "r²SCAN+U (U = 1.7 eV on Mn)", "starting_structure": "a calculated one from the Materials Project"}, "ground_state": {"method": "r²SCAN+U", "program": "dft", "energy_above_hull_meV_per_atom": 0, "band_gap_eV": 1.0, "magnetic_order": "ferromagnetic", "kind_of_order_is_decided_in_this_method": false}, "notes_on_the_results": {"notes": ["Both edges belong to the majority spin.", "The remaining notes are on the crystal's structure and ground state.", "The magnetic order is undecided, since the lowest states are too close to rank with confidence."]}, "run_times": {"this_property": ["HSE06 single point with band energies (32 atoms, 18 k-points, bands at 6 k-points, spin-polarised): 95 s on 16 vCPUs (AMD EPYC)."]}}